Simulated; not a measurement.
{"formula": "Sr6P2NCl3", "space_group": "C2/m", "property": "Bader charges", "method": {"name": "r²SCAN+rVV10, with Bader's analysis of the density", "program": "our DFT code", "known_error": "In our tests on over 100 crystals, our DFT code's and VASP's mean charges of an element differed by 0.01 e in the median, and by about 0.3 e at most, in perchlorates, where our DFT code's match a calculation with all the electrons."}, "notes": ["A Bader charge is not an oxidation state: in a salt it's usually smaller, and in an alloy it also counts how the atoms share the space.", "Our own script averages the atoms' charges, and gives any maximum of the density on a bond between two like atoms of a non-metal or metalloid to those atoms.", "The remaining notes are on the crystal's structure and ground state.", "The gap in r²SCAN+rVV10 is typically 20 to 30% too narrow, by our tests."], "values": {"mean_charges_e": {"Sr": 1.45, "P": -2.01, "N": -2.03, "Cl": -0.89}, "mean_basin_volumes_Å3": {"Sr": 19.9, "P": 40.0, "N": 24.4, "Cl": 34.8}}, "structure": {"cell": {"a": 7.338, "b": 12.723, "c": 7.444, "beta": 109.15}, "sites": [["Sr", "4i", 0.235, 0, 0.7942], ["Sr", "8j", 0.222, 0.1521, 0.21], ["P", "4g", 0, 0.3326, 0], ["N", "2a", 0, 0, 0], ["Cl", "2d", 0, 0.5, 0.5], ["Cl", "4h", 0, 0.1626, 0.5]], "relaxed_in": "r²SCAN+rVV10", "starting_structure": "a calculated one from the Alexandria database"}, "ground_state": {"method": "r²SCAN+rVV10", "program": "our DFT code", "energy_above_hull_meV_per_atom": 38, "magnetic_order": "none"}, "run_times": {"this_property": ["Our DFT code, r²SCAN+rVV10 single point with Bader charges (12 atoms, 5×5×5 k-mesh): 12 s on 16 vCPUs (Intel Xeon)."]}}